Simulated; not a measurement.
{"formula": "Bi3SnO7", "space_group": "C222_1", "property": "surface energy and band edges", "of": {"face": "(0 0 1)", "termination": "half a plane of O, with Bi at 0.09 Å beneath it as cut"}, "method": {"name": "r²SCAN on a slab", "program": "dft"}, "notes": ["The cut leaves half of one plane on each side, and a face that ends in a whole plane can have very different values.", "The cut breaks 21.4 Bi–O (2.23 to 2.67 Å) and 2.4 Sn–O (2.06 Å) bonds per nm², for the two new faces together.", "The slab is bare and stoichiometric. A learned potential (PET-OMat) chose its cut and starting positions, from which r²SCAN relaxed it, with its middle held.", "The values leave out spin–orbit coupling.", "The remaining notes are on the crystal's structure and ground state.", "The ground state's band edges weren't searched for again with spin–orbit coupling, so its gap with that may be too wide. The ground state's two gaps alone don't show whether spin–orbit coupling has inverted the bands.", "r²SCAN can choose the wrong magnetic order, or give one to a crystal that really has none."], "caution": "Some of these results are doubtful; see the notes after them.", "structure": {"cell": {"a": 7.804, "b": 10.763, "c": 7.667}, "sites": [["Bi", "4a", 0.0431, 0, 0], ["Bi", "8c", 0.2349, 0.2626, 0.7618], ["Sn", "4a", 0.5036, 0, 0], ["O", "4b", 0, 0.1378, 0.25], ["O", "4b", 0, 0.5693, 0.25], ["O", "4b", 0, 0.8549, 0.25], ["O", "8c", 0.1803, 0.3633, 0.0435], ["O", "8c", 0.2105, 0.3835, 0.4583]], "relaxed_in": "r²SCAN", "starting_structure": "a calculated one from the Alexandria database", "slab": {"atoms": 88, "thickness_A": 15.3, "surface_cell": {"a": 7.8, "b": 10.76, "gamma": 90.0}}}, "values": {"surface_energy_J_per_m2": null, "ionisation_energy_eV": null, "electron_affinity_eV": null}, "ground_state": {"method": "r²SCAN", "program": "dft", "energy_above_hull_meV_per_atom": 67, "magnetic_order": "antiferromagnetic"}, "notes_on_the_results": {"notes": ["More than 3.5 Å below the face, neighbouring atoms move 0.8 Å against each other as the slab relaxes, so it may no longer be a piece of this crystal. So its figures are unreliable, and none is given as a value.", "The remaining notes are on the crystal's structure and ground state.", "In r²SCAN, a gap as narrow as this crystal's is often half the real one, or less.", "By the formula's charges, its Bi has a partly filled s shell, so in the real crystal those ions may split into two valences, and have no moments. In our tests the lowest forms of BaBiO₃, SrBiO₃ and BiO₂ had two Bi sites and no moments."], "on_the_method": {"known_error": "None applies, since it gives no value."}}, "run_times": {"this_property": ["The learned potential PET-OMat, first guess at the structure, which DFT may not use (44 atoms): 14 s on 4 vCPUs (AMD EPYC).", "The learned potential PET-OMat, screening and relaxations of candidate slabs, 6 runs: from 7 s (at most 96 atoms) to 10 min (at most 200 atoms, 8 faces) on 16 vCPUs, summing to 27 min.", "r²SCAN single point, 7 runs (spin-polarised, cell with vacuum): from 28 min (88 atoms, 35 k-points) to 4.9 h (220 atoms, 9 k-points) on 32 vCPUs (AMD EPYC), summing to 11 h.", "r²SCAN single point, 7 runs (spin-polarised): from 1.7 min (44 atoms, 60 k-points) to 45 min (88 atoms, 35 k-points, cell with vacuum) on 16 vCPUs, summing to 90 min.", "r²SCAN relaxation in a fixed cell, 6 runs (spin-polarised, cell with vacuum): from 53 min (88 atoms, 15 k-points, 4 steps) to 11 h (132 atoms, 15 k-points, 15 steps) on 16 vCPUs, summing to 18 h.", "r²SCAN relaxation in a fixed cell, 2 runs (spin-polarised, cell with vacuum): 3.7 h (88 atoms, 9 k-points, 12 steps) and 7.3 h (132 atoms, 15 k-points, 28 steps) on 32 vCPUs (AMD EPYC).", "r²SCAN single point with band energies, 2 runs (132 atoms, 35 k-points, spin-polarised, cell with vacuum): 72 min (bands at 14 k-points) and 2.2 h (bands at 17 k-points) on 32 vCPUs.", "r²SCAN single point with band energies, 2 runs (44 atoms, bands at 1 k-point, spin-polarised): 41 s (18 k-points) and 45 s (32 k-points) on 16 vCPUs (AMD EPYC).", "r²SCAN relaxation in a fixed cell, with its SCF unconverged (88 atoms, 9 k-points, spin-polarised, cell with vacuum): 30 min on 16 vCPUs (AMD EPYC).", "r²SCAN single point, with its SCF unconverged (220 atoms, 9 k-points, spin-polarised, cell with vacuum): 2.9 h on 32 vCPUs (AMD EPYC).", "r²SCAN single point, out of memory (220 atoms, 9 k-points, spin-polarised, cell with vacuum): 3 s on 32 vCPUs (AMD EPYC).", "r²SCAN single point, out of memory (220 atoms, 25 k-points, spin-polarised, cell with vacuum): 12 s on 16 vCPUs (AMD EPYC).", "r²SCAN relaxation in a fixed cell, unfinished (132 atoms, 6 k-points, spin-polarised, cell with vacuum): 7.2 h on 16 vCPUs (AMD EPYC).", "HSE06 single point with band energies, 2 runs (44 atoms, 18 k-points, spin-polarised): 7.4 min (bands at 3 k-points) and 22 min (bands at 7 k-points) on 32 vCPUs (AMD EPYC).", "Together these used 1345 vCPU-hours.", "These runs were for 6 cuts of its faces together."]}}